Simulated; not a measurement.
{"formula": "Na6OCl4", "space_group": "R-3c", "property": "Bader charges", "method": {"name": "r²SCAN, with Bader's analysis of the density", "program": "our DFT code", "known_error": "In our tests on over 100 crystals, our DFT code's and VASP's mean charges of an element differed by 0.01 e in the median, and by about 0.3 e at most, in perchlorates, where our DFT code's match a calculation with all the electrons."}, "notes": ["A Bader charge is not an oxidation state: in a salt it's usually smaller, and in an alloy it also counts how the atoms share the space.", "Our own script averages the atoms' charges, and gives any maximum of the density on a bond between two like atoms of a non-metal or metalloid to those atoms.", "The remaining notes are on the crystal's structure and ground state.", "The gap in r²SCAN is typically 20 to 30% too narrow, by our tests."], "values": {"mean_charges_e": {"Na": 0.87, "O": -1.61, "Cl": -0.9}, "mean_basin_volumes_Å3": {"Na": 9.5, "O": 19.4, "Cl": 37.9}}, "structure": {"cell": {"a": 10.851, "c": 13.409}, "sites": [["Na", "36f", 0.0262, 0.1776, 0.4021], ["O", "6b", 0, 0, 0], ["Cl", "6a", 0, 0, 0.25], ["Cl", "18e", 0.3544, 0, 0.25]], "relaxed_in": "r²SCAN", "starting_structure": "a calculated one from the Alexandria database"}, "ground_state": {"method": "r²SCAN", "program": "our DFT code", "energy_above_hull_meV_per_atom": 44, "magnetic_order": "none"}, "run_times": {"this_property": ["Our DFT code, r²SCAN single point with Bader charges (22 atoms, 108 k-points): 30 s on 4 vCPUs (Intel Xeon)."]}}